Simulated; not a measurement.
{"formula": "Ba2ZnSbO6", "space_group": "R-3m", "property": "effective masses", "method": {"name": "r²SCAN without spin–orbit coupling or phonons, as the bare bands' conductivity masses, averaged over each edge's carriers at 300 K", "program": "The DFT code and BoltzTraP2 26.3.1"}, "notes": ["A carrier's mass is the harmonic mean over directions.", "The distance to the next band is the least at one k-point, among the states within 0.1 eV of the edge.", "The masses are averaged over magnetic domains.", "The moments are held in their order, which a real crystal may have lost at 300 K. Another order, even of nearly the same energy, can halve or double a heavy mass.", "The remaining notes are on the crystal's structure and ground state.", "By the formula's charges, its anions' p bands have holes, which r²SCAN tends to spread too far. A real crystal would probably trap those, on single anions or between two, and so have a wider gap.", "r²SCAN can choose the wrong magnetic order, or give one to a crystal that really has none."], "caution": "Some of these results are doubtful; see the notes after them.", "structure": {"cell": {"a": 5.829, "c": 29.411}, "sites": [["Ba", "6c", 0, 0, 0.1258], ["Ba", "6c", 0, 0, 0.291], ["Zn", "3a", 0, 0, 0], ["Zn", "3b", 0, 0, 0.5], ["Sb", "6c", 0, 0, 0.4091], ["O", "18h", 0.1509, 0.8491, 0.4558], ["O", "18h", 0.1645, 0.8355, 0.6249]], "relaxed_in": "r²SCAN", "starting_structure": "a calculated one from the Alexandria database"}, "values": {"electron_mass_mₑ": 7.1, "electron_masses_by_direction_mₑ": {"in the ab plane": 5.2, "along c": 24}, "electron_density_of_states_mass_mₑ": 8.7, "effective_density_of_conduction_states_at_300_K_per_cm3": 6.5e+20, "distance_to_the_next_conduction_band_of_its_spin_eV": 0.01, "hole_mass_mₑ": 3.5, "hole_masses_by_direction_mₑ": {"in the ab plane": 2.5, "along c": 15}, "hole_density_of_states_mass_mₑ": 6.3, "effective_density_of_valence_states_at_300_K_per_cm3": 4e+20, "distance_to_the_next_valence_band_of_its_spin_eV": 0.0}, "ground_state": {"method": "r²SCAN", "program": "dft", "energy_above_hull_meV_per_atom": 80, "magnetic_order": "antiferromagnetic"}, "notes_on_the_results": {"notes": ["The gap of these bands, 0.29 eV, is well under HSE06's, 0.93, so their edges may be other states than the real ones, or have other shapes.", "The magnetic cell is twice as large as the crystal's primitive cell. That folds the bands, so the next band can be the same one, brought from another wavevector.", "The remaining notes are on the crystal's structure and ground state.", "The ground state's band edges weren't searched for again with spin–orbit coupling, so its gap with that may be too wide."], "on_the_method": {"known_error": "We have no test on magnets or on bands as narrow as its electrons' and holes', whose masses depend strongly on the functional, and whose real carriers often hop as small polarons."}}, "run_times": {"this_property": ["r²SCAN single point with band energies, 8 runs (40 atoms, 100 k-points, spin-polarised): from 28 s (bands at 1 k-point) to 2.7 min (bands at 221 k-points) on 16 vCPUs (AMD EPYC), summing to 16 min.", "BoltzTraP2, band interpolation and Boltzmann transport (40 atoms, 32 bands, 473 irreducible k-points): 7 s on 4 vCPUs (AMD EPYC).", "Together these used 4.1 vCPU-hours."]}}